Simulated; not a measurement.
{"formula": "Hf3Pt4Sb4", "space_group": "I-42m", "property": "band gap", "method": {"name": "HSE06, without phonons or spin–orbit coupling, but for the values that name the coupling", "program": "dft", "known_error": "In our tests on nine compounds of Pd, Pt or Ir without moments, none an oxide, fluoride or chloride, HSE06 missed the measured gap by 0.3 eV on average, either way."}, "notes": ["The change that spin–orbit coupling makes to the gap is from HSE06 made self-consistent with it.", "Coordinates of k are in the reciprocal axes of the conventional cell."], "structure": {"cell": {"a": 6.36, "c": 12.472}, "sites": [["Hf", "2a", 0, 0, 0], ["Hf", "4d", 0, 0.5, 0.25], ["Pt", "8i", 0.2345, 0.2345, 0.1312], ["Sb", "4c", 0, 0.5, 0], ["Sb", "4e", 0, 0, 0.2665]], "relaxed_in": "r²SCAN", "starting_structure": "a calculated one from the Open Quantum Materials Database"}, "values": {"band_gap_eV": 1.28, "gap_type": "indirect", "valence_top_at": "Γ", "conduction_bottom_at": "zone-boundary point k = (0, 0, 1)", "least_direct_gap_eV": 1.93, "least_direct_gap_at": "Γ", "band_gap_with_spin_orbit_eV": 1.14, "least_direct_gap_with_spin_orbit_eV": 1.79}, "ground_state": {"method": "r²SCAN", "program": "dft", "energy_above_hull_meV_per_atom": 0, "band_gap_eV": 1.08, "band_gap_with_spin_orbit_eV": 0.95, "magnetic_order": "none"}, "run_times": {"this_property": ["HSE06 single point with band energies (11 atoms, 75 k-points, bands at 6 k-points): 78 s on 16 vCPUs (AMD EPYC).", "HSE06 single point (11 atoms, 16 k-points): 12 s on 16 vCPUs (AMD EPYC).", "HSE06+SOC single point (11 atoms, 16 k-points): 95 s on 16 vCPUs (AMD EPYC).", "Together these used 49 vCPU-minutes."]}}